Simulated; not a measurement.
{"formula": "TlAgZrSeS2", "space_group": "P2_1/m", "property": "band gap", "method": {"name": "HSE06, without phonons or spin–orbit coupling, but for the values that name the coupling", "program": "dft", "known_error": "In our tests on nine compounds of Cu with an early transition metal, HSE06 was usually too wide, by 0.3 eV on average, and in two such oxides of Ag it was within 0.25."}, "notes": ["HSE06's band edges were sought on its k-mesh, at points where the ground state's bands lie at or near their edges, and where its own levels pointed to a narrower gap. So a place that symmetry doesn't fix is usually taken from those bands, and is only rough.", "The change that spin–orbit coupling makes to the gap is from HSE06 made self-consistent with it.", "Coordinates of k are in the reciprocal axes of the conventional cell."], "values": {"band_gap_eV": 1.29, "gap_type": "indirect", "valence_top_at": "Γ", "conduction_bottom_at": "zone-boundary point k = (0, 0, 0.5)", "least_direct_gap_eV": 1.36, "least_direct_gap_at": "near k = (0.07, 0, −0.17)", "band_gap_with_spin_orbit_eV": 1.28, "least_direct_gap_with_spin_orbit_eV": 1.35}, "structure": {"cell": {"a": 8.364, "b": 3.851, "c": 9.548, "beta": 108.28}, "sites": [["Tl", "2e", 0.268, 0.25, 0.2391], ["Ag", "2e", 0.4324, 0.25, 0.8905], ["Zr", "2e", 0.8178, 0.25, 0.3483], ["Se", "2e", 0.7699, 0.25, 0.0589], ["S", "2e", 0.3743, 0.25, 0.6179], ["S", "2e", 0.9614, 0.25, 0.6348]], "relaxed_in": "r²SCAN", "starting_structure": "a calculated one from the Open Quantum Materials Database"}, "ground_state": {"method": "r²SCAN", "program": "dft", "energy_above_hull_meV_per_atom": 0, "band_gap_eV": 0.83, "band_gap_with_spin_orbit_eV": 0.83, "magnetic_order": "none"}, "run_times": {"this_property": ["HSE06 single point with band energies, 2 runs (12 atoms): 18 s (18 k-points, bands at 3 k-points) and 49 s (48 k-points, bands at 5 k-points) on 16 vCPUs (Intel Xeon).", "HSE06 single point (12 atoms, 48 k-points): 22 s on 16 vCPUs (AMD EPYC).", "HSE06+SOC single point with band energies (12 atoms, 18 k-points, bands at 3 k-points): 3.2 min on 16 vCPUs (Intel Xeon).", "Together these used 75 vCPU-minutes."]}}